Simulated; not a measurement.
{"formula": "Y2RuZn3", "space_group": "R-3m", "property": "plasma frequency and Fermi velocity", "method": {"name": "r²SCAN", "program": "The DFT code and BoltzTraP2 26.3.1", "known_error": "In our tests on 28 metals, its plasma frequencies missed the measured ones by 13% in the median and were mostly too high, most of all in the magnets Fe and FeSn, at 1.7 and 2.6 times the measured."}, "notes": ["BoltzTraP2 interpolated the bands from 198 irreducible k-points. The sums over the Fermi surface are at 300 K, without spin–orbit coupling. The plasma frequency is Drude's, unscreened. All electrons are taken to have one mean free path λ, which isn't calculated. Correlations that make electrons heavier are left out."], "structure": {"cell": {"a": 5.296, "c": 13.432}, "sites": [["Y", "6c", 0, 0, 0.3729], ["Ru", "3a", 0, 0, 0], ["Zn", "9d", 0.5, 0, 0.5]], "relaxed_in": "r²SCAN", "starting_structure": "a calculated one from the Alexandria database"}, "values": {"plasma_frequency_eV": 4.52, "rms_fermi_velocity_1e5_m_per_s": 5.25, "resistivity_times_mean_free_path_1e-16_ohm_m2": 13.0, "lowest_plasma_frequency_eV": 3.9, "highest_plasma_frequency_eV": 4.8, "resistivity_times_mean_free_path_along_best_axis_1e-16_ohm_m2": 11.6, "resistivity_times_mean_free_path_along_worst_axis_1e-16_ohm_m2": 16.9}, "ground_state": {"method": "r²SCAN", "program": "dft", "energy_above_hull_meV_per_atom": 9, "magnetic_order": "none"}, "notes_on_the_results": {"notes": ["The plasma frequency is 4.80 eV in the ab plane and 3.90 along c, with a root mean square of 4.52. On their own k-mesh, these sums have 0.51 states per eV and atom at the Fermi level.", "The resistivity times λ is 11.6 × 10⁻¹⁶ Ω m² in the ab plane and 16.9 along c, with a harmonic mean of 13.0."]}, "run_times": {"this_property": ["r²SCAN single point with band energies, 2 runs (6 atoms, 432 k-points): 7 s (bands at 85 k-points) and 14 s (bands at 198 k-points) on 4 vCPUs (AMD EPYC).", "r²SCAN single point with band energies (6 atoms, 432 k-points, bands at 320 k-points): 9 s on 16 vCPUs (AMD EPYC).", "BoltzTraP2, band interpolation and Boltzmann transport, 2 runs (6 atoms, 4 bands): 5 s (198 irreducible k-points) and 6 s (85 irreducible k-points) on 4 vCPUs (AMD EPYC).", "Together these used 4.5 vCPU-minutes."]}}